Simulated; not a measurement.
{"formula": "MoTe2", "space_group": "P6_3/mmc", "property": "Seebeck coefficient against doping and temperature", "of": {"carriers": "electrons"}, "method": {"name": "Boltzmann equation at a constant relaxation time, on HSE06's bands with spin–orbit coupling, as our own script fitted them to its levels and r²SCAN's", "program": "The DFT code and BoltzTraP2 26.3.1", "known_error": "In our tests on 16 doped crystals with gaps under 1 eV in r²SCAN, it missed 66 measured coefficients by 20 μV/K in the median, and nine in ten by under 70. Our checks add no k-points between the lines that a note describes, so a value can occasionally be off by several times what they show, above all where many bands cross near an edge, as in a supercell."}, "notes": ["Each mass is that of one parabolic band with as many electrons and the same conductivity or Seebeck coefficient. Those are of the electrons alone, and count the undoped crystal's own among them.", "The values without an axis are for grains of all orientations side by side.", "While one sign of carrier conducts, the coefficient depends on how the relaxation time changes with energy, and not on its length. The second set of values has scattering in proportion to the density of states, which in doped crystals missed measurements by more, nearly always falling short, and sometimes had the wrong sign.", "Doping only moves the Fermi level in the static crystal's bands, which is crude at 10²¹ per cm³. Phonon drag and polarons are left out, and whether the crystal can be so doped or so heated isn't calculated.", "The remaining notes are on the crystal's structure and ground state.", "Without spin–orbit coupling, a narrow gap in r²SCAN+rVV10 of a compound of Sb, Te, Hg or Tl can be too wide as well as too narrow."], "caution": "Some of these results are doubtful; see the notes after them.", "structure": {"cell": {"a": 3.542, "c": 14.18}, "sites": [["Mo", "2c", "1/3", "2/3", 0.25], ["Te", "4f", "1/3", "2/3", 0.6234]], "relaxed_in": "r²SCAN+rVV10", "starting_structure": "a measured one from the Crystallography Open Database"}, "values": {"net_doping_per_cm3": [1e+18, 1e+19, 1e+20, 1e+21], "seebeck_coefficient_microvolt_per_K": {"300 K": [-567, -370, -186, -70], "600 K": [-675, -477, -284, -123], "900 K": [-675, -537, -341, -161]}, "seebeck_coefficient_with_scattering_by_density_of_states_microvolt_per_K": {"300 K": [-511, -314, -130, null], "600 K": [-599, -401, -208, -54], "900 K": [-598, -459, -264, -91]}, "seebeck_coefficient_by_axis_microvolt_per_K": {"a": {"300 K": [-568, -371, -187, -73], "600 K": [-678, -480, -288, -124], "900 K": [-659, -538, -342, -160]}, "c": {"300 K": [-565, -368, null, null], "600 K": [-668, -471, -278, null], "900 K": [-710, -534, -339, null]}}, "conductivity_over_relaxation_time_1e18_per_ohm_m_s": {"300 K": [0.054, 0.54, 5.3, 43], "600 K": [0.047, 0.47, 4.6, 39], "900 K": [0.044, 0.4, 3.9, 34]}, "conductivity_over_relaxation_time_by_axis_1e18_per_ohm_m_s": {"a": {"300 K": [0.053, 0.53, 5.2, 46], "600 K": [0.048, 0.48, 4.7, 41], "900 K": [0.045, 0.41, 4.0, 35]}, "c": {"300 K": [0.055, 0.55, null, null], "600 K": [0.046, 0.46, 4.5, null], "900 K": [0.041, 0.38, 3.7, null]}}, "undoped_seebeck_coefficient_microvolt_per_K": {"600 K": -339, "900 K": -238}, "undoped_seebeck_coefficient_with_scattering_by_density_of_states_microvolt_per_K": {"600 K": -328, "900 K": -185}, "undoped_seebeck_coefficient_by_axis_microvolt_per_K": {"a": {"600 K": -186, "900 K": -128}, "c": {"600 K": -804, "900 K": -591}}, "undoped_conductivity_over_relaxation_time_1e18_per_ohm_m_s": {"600 K": 0.00022, "900 K": 0.016}, "undoped_conductivity_over_relaxation_time_by_axis_1e18_per_ohm_m_s": {"a": {"600 K": 0.00025, "900 K": 0.018}, "c": {"600 K": 0.00017, "900 K": 0.012}}, "undoped_carriers_of_each_sign_per_cm3": {"600 K": 3100000000000000.0, "900 K": 2.6e+17}, "fermi_level_above_the_conduction_band_bottom_eV": {"300 K": [-0.1, -0.04, 0.03, 0.17], "600 K": [-0.27, -0.15, -0.03, 0.14], "900 K": [-0.47, -0.29, -0.11, 0.11]}, "conductivity_mass_in_electron_masses": {"300 K": [0.52, 0.52, 0.54, 0.65], "600 K": [0.6, 0.6, 0.61, 0.72], "900 K": [0.71, 0.71, 0.72, 0.83]}, "seebeck_mass_in_electron_masses": {"300 K": [1.8, 1.8, 1.8, 2.4], "600 K": [2.0, 2.0, 2.1, 2.3], "900 K": [2.2, 2.2, 2.2, 2.3]}, "highest_power_factor_over_relaxation_time_1e10_W_per_m_K2_s": {"300 K": 22, "600 K": 60, "900 K": 88}, "doping_at_that_power_factor_per_cm3": {"300 K": 7e+20, "600 K": 7e+20, "900 K": 1e+21}, "seebeck_coefficient_at_that_power_factor_microvolt_per_K": {"300 K": -85, "600 K": -141, "900 K": -164}, "with_a_coefficient_of_at_least_100_microvolt_per_K": {"highest_power_factor_over_relaxation_time_1e10_W_per_m_K2_s": {"300 K": 22}, "doping_at_that_power_factor_per_cm3": {"300 K": 4e+20}, "seebeck_coefficient_at_that_power_factor_microvolt_per_K": {"300 K": -102}}, "gap_of_these_bands_eV": 1.15}, "ground_state": {"method": "r²SCAN+rVV10", "program": "dft", "energy_above_hull_meV_per_atom": 0, "magnetic_order": "none"}, "notes_on_the_results": {"notes": ["The bands are r²SCAN's, corrected by a fit to HSE06's own levels at 40 k-points. Near the edges the fit misses a point that is left out of it by about 6 meV, on average.", "The bands have a gap of 1.15 eV.", "The sums count the calculated bands' states within 1.2 eV of the band edges, with BoltzTraP2's limit on the Fermi function's argument (fd._FD_XMAX) set to 60. For the second set, our script finds the mean squared velocity at each energy in bins of 0.005 meV, on up to eight randomly shifted k-meshes.", "BoltzTraP2 interpolated the bands from 273 k-points that symmetry leaves distinct, and misses further points near the edges by about 1 meV. The crystal's lattice planes lie up to 14.2 Å apart, so each k-point near a band edge was put on a line of 12 across the zone, at right angles to those planes. As a check, the sums were repeated with lines of half as many, and with a Fourier series that is smoother from one line to the next, each time with other random shifts. That changes the given tables of Seebeck coefficients and conductivities by 5% or less, with a coefficient's size taken as at least 86 μV/K and at most 500. Any that it changes by over 5%, or doesn't give, is null, as is an axis's coefficient wherever its conductivity is. So is any mass or power factor that rests on one, or itself changes by over 10%, or whose best doping isn't settled.", "The undoped crystal's own electrons and holes change the coefficient by 10 μV/K or more up to 10¹⁸ per cm³ at 900 K, and the second set's often at heavier doping and lower temperature too. Those values hang on the gap, and on giving electrons and holes the same relaxation time.", "The undoped values hang on the gap, and the coefficient above all on the assumption that electrons and holes have the same relaxation time. At 600 K they hold only for a perfect crystal, since a real one's defects can outnumber so few carriers. At 300 K so few carriers cross the gap that they aren't given.", "The highest power factor is sought among the dopings of 10¹⁷ to 10²¹ per cm³ that give the coefficient the carriers' own sign, and leave the Fermi level within 0.5 eV of the gap. At 300 K its coefficient is under 100 μV/K in size, so the carriers' own conduction of heat would leave a poor thermoelectric."]}, "run_times": {"this_property": ["r²SCAN single point, 2 runs (6 atoms): 2 s (98 k-points) and 3 s (363 k-points) on 4 vCPUs (AMD EPYC).", "r²SCAN single point with band energies, 2 runs (6 atoms, 243 k-points): 3 s (bands at 14 k-points) and 7 s (bands at 91 k-points) on 4 vCPUs (AMD EPYC).", "r²SCAN+SOC single point with band energies, 4 runs (6 atoms, 128 k-points): from 12 s (bands at 32 k-points) to 1.8 min (bands at 85 k-points) on 16 vCPUs, summing to 4.1 min.", "r²SCAN+SOC single point with band energies, 2 runs (6 atoms, 128 k-points, bands at 10 k-points): 47 to 61 s each on 4 vCPUs.", "Gaussian-process model of a hybrid's correction to the bands, 3 runs: 1 s each on 4 vCPUs (AMD EPYC), summing to 3 s.", "HSE06+SOC single point with band energies, 2 runs (6 atoms, 50 k-points, light settings): 3.0 min (bands at 12 k-points) and 4.5 min (bands at 18 k-points) on 16 vCPUs (AMD EPYC).", "BoltzTraP2, band interpolation and Boltzmann transport, 3 runs (6 atoms, 10 bands): from 14 s (273 irreducible k-points) to 21 s (174 irreducible k-points) on 4 vCPUs (AMD EPYC), summing to 56 s.", "Together these used 3.3 vCPU-hours."]}}